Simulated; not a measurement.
{"formula": "La3CoAl", "space_group": "C2/m", "property": "plasma frequency and Fermi velocity", "method": {"name": "r²SCAN", "program": "The DFT code and BoltzTraP2 26.3.1", "known_error": "In our tests on 28 metals, its plasma frequencies missed the measured ones by 13% in the median and were mostly too high, most of all in the magnets Fe and FeSn, at 1.7 and 2.6 times the measured."}, "notes": ["BoltzTraP2 interpolated the bands from 4730 irreducible k-points. The sums over the Fermi surface are at 300 K, without spin–orbit coupling. The plasma frequency is Drude's, unscreened. All electrons are taken to have one mean free path λ, which isn't calculated. Correlations that make electrons heavier are left out.", "The remaining notes are on the crystal's structure and ground state.", "r²SCAN puts the magnetic metals Cr, Fe and Co too low in energy beside many of their compounds, so one that has been made can seem unstable, most of all where that element is among its competing phases."], "values": {"plasma_frequency_eV": 2.2, "rms_fermi_velocity_1e5_m_per_s": 2.66, "resistivity_times_mean_free_path_1e-16_ohm_m2": 29.5, "lowest_plasma_frequency_eV": 1.82, "highest_plasma_frequency_eV": 2.64, "resistivity_times_mean_free_path_along_best_axis_1e-16_ohm_m2": 21.0, "resistivity_times_mean_free_path_along_worst_axis_1e-16_ohm_m2": 40.9}, "structure": {"cell": {"a": 11.365, "b": 5.302, "c": 9.942, "beta": 112.94}, "sites": [["La", "4i", 0.1196, 0, 0.2559], ["La", "4i", 0.1492, 0, 0.6369], ["La", "4i", 0.3723, 0, 0.0683], ["Co", "4i", 0.0837, 0, 0.937], ["Al", "4i", 0.4234, 0, 0.5709]], "relaxed_in": "r²SCAN", "starting_structure": "a calculated one from the Alexandria database"}, "ground_state": {"method": "r²SCAN", "program": "dft", "energy_above_hull_meV_per_atom": 83, "magnetic_order": "none"}, "notes_on_the_results": {"notes": ["The plasma frequency is 2.64 eV at 2° from the normal to the ab plane, 2.05 along b and 1.82 at 2° from a, with a root mean square of 2.20. On their own k-mesh, these sums have 0.72 states per eV and atom at the Fermi level.", "The resistivity times λ is 21.0 × 10⁻¹⁶ Ω m² at 2° from the normal to the ab plane, 33.5 along b and 40.9 at 2° from a, with a harmonic mean of 29.5."]}, "run_times": {"this_property": ["r²SCAN single point with band energies, 11 runs (10 atoms, 192 k-points): from 16 s (bands at 82 k-points) to 72 s (bands at 1,577 k-points) on 16 vCPUs (AMD EPYC), summing to 7.5 min.", "BoltzTraP2, band interpolation and Boltzmann transport, 4 runs (10 atoms, 7 bands): from 3 s (82 irreducible k-points) to 13 s (1,543 irreducible k-points) on 4 vCPUs (AMD EPYC), summing to 24 s.", "BoltzTraP2, band interpolation and Boltzmann transport (10 atoms, 7 bands, 4,730 irreducible k-points): 61 s on 32 vCPUs (AMD EPYC).", "Together these used 2.6 vCPU-hours."]}}